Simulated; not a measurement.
{"material": "amorphous Al₇₈P₂₂ oxide", "family": "silicate glasses and oxynitrides", "design": {"base": "Al", "second": "P", "second_percent": 22, "third": null, "third_percent": 0, "fourth": null, "fourth_percent": 0, "nitrogen": 0}, "nominal_atomic_percent": {"Al": 28.68, "O": 63.24, "P": 8.09}, "method": "One cell of this glass, which learned potentials quenched from the melt and DFT then relaxed. One cell's values scatter about the glass's. Springs kept the hot anions from pairing. So fast a quench leaves more disorder than a real glass has, and the composition may really crystallise or unmix. VASP then calculated the cells in r²SCAN+rVV10 at one k-point, without spin. A cell counts as relaxed if no force is over 0.15 eV/Å. A learned potential proposes how the ions follow a strain or a field, and directions in which it slides are pinned. That can leave one cell's modulus a fifth too high. The moduli are Voigt's averages, an upper bound. Neighbours are counted within 1.32 times the cation's usual distance to its three nearest anions, and their means are over the cations. The mean bond length averages each kind of bond's median. The formation energy is from the elements' crystals and molecules, whose runs had their own cutoff and k-meshes, with no correction. The electrons' responses are plain r²SCAN's. The spectrum is of independent electrons on a finer mesh, with the empty bands raised by HSE06's shift. Tauc's line is fitted where α is 30,000 to 200,000 per cm, and no gap is given where it ends well below the cells' lowest transitions. The index is at 633 nm, from ε∞ in a finite field, with that spectrum's dispersion.", "check_against_measurements": {"summary": "Against measurements on dense films and bulk glasses of oxides and oxynitrides, this method's mean error, and its root-mean-square error in a change, were: density 1% low and 5% (45 cases); Young's modulus 18% low and 21% (29 cases); index 1% high and 3% (34 cases); dielectric constant κ 3% low and 37% (76 cases); Tauc gap 13% low and 23% (31 cases, and 1 with no value). Over amorphous materials of all sorts, they were 1% high and 2% for 50 bond lengths, and 1% high and 13% for 53 coordination numbers. No formation energy or thermal conductivity was compared.", "properties": {"density": {"bar": "met", "least_change_taken_as_resolved": "12%"}, "Young's modulus": {"bar": "missed, with an error in a change of 21% (23% among films), against a bar of 11% and 64% for predicting no change", "least_change_taken_as_resolved": "26%"}, "refractive index": {"bar": "missed, with an error in a change of 4.1% among films, against a bar of 3.5% and 19% for predicting no change", "least_change_taken_as_resolved": "7%"}, "dielectric constant κ": {"bar": "missed, with an error in a change of 37% (45% among films), against a bar of 15% and 90% for predicting no change", "least_change_taken_as_resolved": "45%"}, "Tauc gap": {"bar": "missed, with an error in a change of 23%, against a bar of 9% and 39% for predicting no change", "least_change_taken_as_resolved": "26%"}, "mean bond length": {"bar": "missed, with an error in a change of 2.7% among films, against a bar of 2% and 22% for predicting no change", "least_change_taken_as_resolved": "4%"}, "mean coordination number": {"bar": "missed, with an error in a change of 13% (15% among films), against a bar of 10% and 69% for predicting no change", "least_change_taken_as_resolved": "17%"}}}, "atoms_in_the_cell": {"Al": 28, "O": 62, "P": 8}, "density_g_per_cm3": 2.925, "youngs_modulus_gpa": 105.623, "mean_coordination": 4.389, "mean_bond_length_angstrom": 1.745, "formation_energy_ev_per_atom": -3.009, "static_dielectric_constant": 6.742, "refractive_index": 1.608, "tauc_gap_ev": 6.295, "bulk_modulus_gpa": 83.641, "shear_modulus_gpa": 40.954, "electronic_dielectric_constant": 2.552, "hse06_gap_between_levels_at_gamma_ev": 5.712, "failures": [], "structure_from_the_learned_potential": {"cubic_cell_side_angstrom": 10.409, "positions_angstrom": {"Al": [[6.286, 4.821, 8.485], [3.256, 1.136, 2.927], [7.736, 10.113, 6.219], [0.091, 2.826, 5.003], [6.475, 5.435, 4.241], [9.165, 7.563, 0.131], [9.295, 2.667, 10.057], [0.264, 5.068, 0.769], [9.118, 6.843, 5.895], [5.259, 5.054, 1.064], [10.04, 1.507, 7.065], [10.083, 7.347, 3.047], [2.227, 3.891, 3.205], [9.198, 8.84, 8.019], [5.219, 7.299, 8.864], [6.024, 1.62, 1.028], [4.217, 3.115, 9.565], [6.466, 1.789, 8.613], [5.584, 0.297, 3.863], [1.652, 8.487, 9.617], [5.205, 10.017, 6.806], [3.533, 0.604, 9.029], [0.21, 1.413, 2.389], [2.708, 0.827, 5.816], [4.222, 6.66, 3.455], [1.479, 5.837, 4.837], [6.27, 7.324, 6.242], [1.219, 1.374, 9.796]], "O": [[4.874, 0.877, 2.207], [5.561, 5.694, 2.656], [3.671, 2.525, 5.832], [1.668, 1.99, 3.175], [7.97, 8.255, 6.65], [3.701, 0.361, 7.307], [2.265, 10.234, 2.142], [7.66, 2.224, 9.77], [1.429, 5.996, 10.053], [3.492, 7.099, 9.354], [7.849, 4.486, 3.394], [5.919, 5.721, 9.982], [0.134, 1.762, 0.696], [2.737, 2.158, 9.449], [7.562, 6.183, 5.423], [8.724, 6.446, 9.257], [1.317, 4.22, 1.778], [5.142, 3.305, 0.701], [8.751, 8.34, 3.56], [7.787, 8.209, 0.974], [5.058, 1.22, 9.659], [3.575, 5.661, 1.0], [9.039, 3.888, 1.218], [3.758, 0.332, 4.424], [10.37, 8.108, 6.667], [7.333, 2.347, 2.121], [2.039, 8.439, 7.93], [7.078, 10.115, 3.013], [5.858, 6.187, 7.567], [3.378, 4.632, 9.172], [9.92, 6.599, 1.434], [5.595, 8.529, 10.13], [2.092, 7.004, 5.951], [10.225, 6.395, 4.511], [9.175, 0.025, 7.303], [1.866, 9.523, 5.728], [5.507, 3.27, 8.31], [1.213, 4.109, 4.725], [7.798, 9.038, 9.125], [5.361, 4.285, 5.067], [6.911, 0.109, 0.537], [2.09, 10.237, 9.687], [10.267, 8.526, 9.515], [1.068, 1.571, 5.959], [3.861, 3.041, 3.42], [1.191, 8.204, 3.167], [2.011, 8.144, 0.877], [6.587, 0.613, 7.35], [9.561, 2.626, 3.314], [10.004, 4.356, 9.484], [6.11, 9.729, 5.325], [7.942, 4.367, 8.161], [9.244, 2.736, 6.161], [9.599, 10.394, 2.503], [3.662, 8.202, 2.768], [2.796, 5.639, 3.678], [5.317, 6.927, 4.785], [9.831, 5.654, 7.176], [8.726, 0.106, 4.805], [5.834, 1.937, 4.57], [10.366, 1.892, 8.728], [5.25, 8.423, 7.423]], "P": [[2.314, 8.703, 2.247], [8.498, 9.861, 3.443], [4.707, 2.946, 4.796], [2.949, 5.817, 10.019], [9.159, 5.211, 8.456], [1.526, 8.303, 6.529], [8.36, 3.368, 2.535], [6.976, 9.123, 0.014]]}}, "structure_relaxed_by_dft": {"cubic_cell_side_angstrom": 10.424, "positions_angstrom": {"Al": [[6.298, 4.828, 8.495], [3.257, 1.123, 2.938], [7.749, 10.129, 6.232], [0.078, 2.833, 5.011], [6.488, 5.441, 4.249], [9.178, 7.567, 0.132], [9.316, 2.675, 10.066], [0.272, 5.078, 0.769], [9.134, 6.855, 5.907], [5.27, 5.059, 1.07], [10.056, 1.521, 7.077], [10.089, 7.347, 3.049], [2.231, 3.89, 3.207], [9.205, 8.862, 8.035], [5.231, 7.31, 8.874], [6.029, 1.621, 1.038], [4.229, 3.119, 9.581], [6.486, 1.793, 8.623], [5.594, 0.29, 3.87], [1.643, 8.503, 9.628], [5.209, 10.033, 6.813], [3.548, 0.595, 9.052], [0.206, 1.416, 2.391], [2.709, 0.837, 5.835], [4.233, 6.667, 3.465], [1.482, 5.838, 4.835], [6.279, 7.337, 6.25], [1.225, 1.381, 9.815]], "O": [[4.878, 0.88, 2.22], [5.569, 5.701, 2.664], [3.69, 2.528, 5.845], [1.673, 1.991, 3.165], [7.979, 8.27, 6.668], [3.705, 0.363, 7.325], [2.271, 10.235, 2.157], [7.686, 2.217, 9.774], [1.441, 6.004, 10.071], [3.509, 7.099, 9.363], [7.852, 4.486, 3.385], [5.926, 5.723, 9.996], [0.132, 1.766, 0.696], [2.756, 2.15, 9.487], [7.578, 6.201, 5.423], [8.731, 6.462, 9.268], [1.323, 4.231, 1.781], [5.153, 3.307, 0.705], [8.767, 8.357, 3.551], [7.8, 8.229, 0.962], [5.075, 1.224, 9.671], [3.587, 5.669, 0.996], [9.055, 3.89, 1.221], [3.759, 0.332, 4.444], [10.373, 8.128, 6.67], [7.348, 2.344, 2.12], [2.024, 8.413, 7.944], [7.087, 10.122, 3.022], [5.883, 6.201, 7.579], [3.374, 4.628, 9.191], [9.932, 6.604, 1.432], [5.611, 8.538, 10.141], [2.075, 7.032, 5.933], [10.24, 6.404, 4.52], [9.196, 0.033, 7.314], [1.858, 9.551, 5.765], [5.522, 3.276, 8.33], [1.201, 4.114, 4.716], [7.803, 9.077, 9.134], [5.381, 4.279, 5.069], [6.906, 0.105, 0.548], [2.085, 10.251, 9.682], [10.273, 8.533, 9.529], [1.071, 1.585, 5.968], [3.862, 3.041, 3.436], [1.182, 8.207, 3.143], [2.041, 8.161, 0.862], [6.593, 0.617, 7.357], [9.569, 2.631, 3.319], [10.013, 4.375, 9.499], [6.123, 9.743, 5.335], [7.952, 4.384, 8.176], [9.247, 2.74, 6.17], [9.594, 0.003, 2.502], [3.656, 8.202, 2.778], [2.811, 5.636, 3.69], [5.319, 6.931, 4.8], [9.841, 5.67, 7.195], [8.736, 0.093, 4.813], [5.838, 1.931, 4.573], [10.399, 1.917, 8.737], [5.26, 8.44, 7.438]], "P": [[2.317, 8.705, 2.242], [8.508, 9.874, 3.445], [4.718, 2.946, 4.8], [2.96, 5.823, 10.03], [9.166, 5.227, 8.472], [1.515, 8.317, 6.54], [8.37, 3.367, 2.534], [6.986, 9.145, 0.008]]}}, "run_times": ["melt and quench on the learned potential PET-MAD-S 1.6 (with VASP's single points, to correct its pressure), 6 runs (98 to 103 atoms): 4,398 to 6,075 s each on 4 vCPUs (AMD EPYC, Intel Xeon).", "r²SCAN+rVV10 relaxation in VASP, 6 runs (98 to 103 atoms): 213 to 410 s each on 16 vCPUs (AMD EPYC, Intel Xeon).", "r²SCAN response to a field in VASP, 4 runs (98 atoms): 387 to 939 s each on 16 vCPUs (AMD EPYC, Intel Xeon).", "r²SCAN+rVV10 force constants in VASP, 4 runs (98 atoms): 372 to 569 s each on 16 vCPUs (AMD EPYC).", "r²SCAN+rVV10 elastic constants in VASP, 6 runs (98 to 103 atoms): 604 to 1,687 s each on 16 vCPUs (AMD EPYC, Intel Xeon).", "HSE06 levels in VASP, 4 runs (98 atoms): 120 to 176 s each on 16 vCPUs (AMD EPYC, Intel Xeon).", "r²SCAN optical spectrum in VASP, 4 runs (98 atoms): 481 to 1,024 s each on 16 vCPUs (AMD EPYC)."]}